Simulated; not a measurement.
{"what": "The passage of one Sr atom through monolayer h-BN with a four-atom hole (one N and its three neighbours) whose 6 rim atoms each carry one H.", "series": ["Metals through monolayer h-BN with a four-atom hole (one N and its three neighbours) whose 6 rim atoms each carry one H (the metal changes)", "Sr through openings in monolayer h-BN (the opening changes)"], "method": "Plane-wave PAW DFT in our DFT code, with a smooth cutoff about 510 eV, Gaussian smearing of 0.01 eV, a dipole correction and a search for lower electronic states at each minimum and top. Structures, and every value that names no other method, are from r²SCAN+rVV10 on Γ alone, at its own lattice constant. The values of HSE06+rVV10, rev-vdW-DF2, RPBE are single points at those structures, and not their own minima or saddles. HSE06's rVV10 has our DFT code's own fitted damping. RPBE has no dispersion. The periodic cell is neutral, with one guest, and the sheet free-standing, with no substrate, metal film or field. Energies are static, with no zero-point or thermal terms, and with collinear spin and no spin–orbit coupling.", "search": "The learned potential PET-MAD-S 1.6 proposed the structures: it dropped the atom on up to ten spots of each face (or of one, where they're alike) and put it at 16 random places in the sheet, all within 3.1 Å of the defect's middle, and relaxed 11 ways through, of which 2 had their minima relaxed in DFT. The minima and tops given here were then relaxed in r²SCAN+rVV10, with every atom free and the cell fixed, the tops by a climbing elastic band. The atom was also dropped into the widest channel in r²SCAN+rVV10 itself. The path is the lowest over all those hops, which may be joined through copies by symmetry. Hops that looked far lower than the highest weren't climbed. No path was tried on which the atom stays behind in place of one of the sheet's, so a lower route may exist.", "lab_check": "The barriers are unchecked, as we found no measured one for a metal's passage through a known opening. Against related measurements, mostly on supported sheets or bulk crystals, r²SCAN+rVV10 missed two of our marks. Taking a top under the free atom's energy plus 0.3 eV as passable, it gave 4 of 5 reported outcomes (3 of them inferred with DFT's help), but not the only one that was blocked, Au at bilayer silica. For K on graphene it gave a binding 46% (0.46 eV) stronger, and a height just over 7% lower, than those on graphite, against marks of 25% and 7%. It met our marks on 6 bond lengths in graphene's holes (1.2% off on average; 4 are EXAFS fits of N-doped carbon powders) and on adatoms' sites and magnetism (5 of 6 right, but not Co's site).", "known_errors": "The search can miss a lower path or minimum. A second one, with other random starts and twice the effort, moved 5 of 58 random cases' barriers by over 0.1 eV: one down by 0.4 eV (53%), and four up by 8 to 14%. Another learned potential led DFT to a barrier over 0.1 eV lower in 2 of 27 (by 4 to 5%), and to such a deeper minimum in 1 of 28 (by 7% of its binding). Cells about twice as large moved 10 barriers by 0.05 eV on average (1.5% of their mean, but 45% of the smallest), and their binding energies by up to 7%, though the cases that depend most on the k-mesh weren't among them. In 4 cases VASP, on the same structures, differed by up to 0.02 eV in the barrier (at most 8%) and up to 0.13 eV in the binding energy (29% of that one).", "definitions": "A minimum counts if the guest has pulled none of the sheet's atoms from its place and lies within 3.9 Å of the defect's axis, or else only where no other was found. A landing is the lowest such one that an atom dropped from that side relaxed into, which can lie within the sheet, or at which the proposed paths stopped at over 0.5 Å from the middle on that side, if the way from there has the same top. A barrier is the path's top over that landing, so it leaves out the energy to get away again afterwards. The binding energy is the free atom's and the empty sheet's, less that of the deepest minimum that counts, which needn't lie on the path. A height is over the sheet's middle plane, as that lies about the atom. The solid metal is fcc Sr.", "empty_sheet": {"cell": "B33N35H6", "unstrained_lattice_constant_A": 2.499, "faces_are_alike": true, "widest_straight_channel_radius_to_the_nuclei_A": 1.78, "buckling_A": 1.79, "cell_moment_muB": {"r²SCAN+rVV10": 0.0, "HSE06+rVV10": 0.0, "rev-vdW-DF2": 0.0, "RPBE": 0.0}, "highest_filled_and_lowest_empty_level_from_the_upper_vacuum_eV": {"r²SCAN+rVV10": [-5.99, -0.99], "HSE06+rVV10": [-6.55, -1.15]}, "about": "This is the lowest form that was found from starts near the plain cut. One whose atoms have hopped to other sites could be lower.", "largest_move_as_the_opening_relaxed_A": 1.51}, "free_atom_moment_muB": {"r²SCAN+rVV10": 0.0, "HSE06+rVV10": 0.0, "rev-vdW-DF2": 0.0, "RPBE": 0.0}, "energies": {"barrier_from_above_eV": {"r²SCAN+rVV10": 1.44, "HSE06+rVV10": 1.73, "rev-vdW-DF2": 1.55, "RPBE": 1.98}, "binding_energy_eV": {"r²SCAN+rVV10": 0.33, "HSE06+rVV10": 0.29, "rev-vdW-DF2": 0.29, "RPBE": -0.11}, "top_over_the_free_atom_eV": {"r²SCAN+rVV10": 1.11, "HSE06+rVV10": 1.44, "rev-vdW-DF2": 1.26, "RPBE": 2.09}, "deepest_minimum_over_the_solid_metal_eV": {"r²SCAN+rVV10": 1.64}, "top_over_the_solid_metal_eV": {"r²SCAN+rVV10": 3.09}, "deepest_minimum_over_an_adatom_on_the_perfect_sheet_eV": {"r²SCAN+rVV10": -0.11, "HSE06+rVV10": -0.06, "rev-vdW-DF2": -0.07, "RPBE": -0.02}, "top_over_an_adatom_on_the_perfect_sheet_eV": {"r²SCAN+rVV10": 1.33, "HSE06+rVV10": 1.68, "rev-vdW-DF2": 1.49, "RPBE": 1.96}}, "agreement": {"barrier_from_above": "The 4 functionals span 0.54 eV (38% of r²SCAN+rVV10's value), and agree on the sign.", "binding_energy": "The 4 functionals span 0.44 eV (133% of r²SCAN+rVV10's value), and differ in sign.", "top_over_the_free_atom": "The 4 functionals span 0.98 eV (88% of r²SCAN+rVV10's value), and agree on the sign."}, "rates": {"about": "log₁₀ of the passages a second of an atom at the upper landing, by Arrhenius's law with an assumed, and not calculated, attempt frequency of 10¹³ per second. It leaves out getting away on the far side, and the atom's leaving by easier ways.", "at_100_C": {"r²SCAN+rVV10": -6.4, "HSE06+rVV10": -10.4, "rev-vdW-DF2": -7.9, "RPBE": -13.7, "spread_in_decades": 7.3}, "at_400_C": {"r²SCAN+rVV10": 2.2, "HSE06+rVV10": 0.0, "rev-vdW-DF2": 1.4, "RPBE": -1.8, "spread_in_decades": 4.0}}, "landing_from_above": {"height_A": 3.07, "nearest_neighbours_A": {"N": [2.9]}, "guest_hirshfeld_moment_muB": 0.0, "guest_bader_charge_e": 0.2, "largest_move_of_a_sheet_atom_A": 0.09, "cell_moment_muB": {"r²SCAN+rVV10": 0.0, "HSE06+rVV10": 0.0, "rev-vdW-DF2": 0.0, "RPBE": 0.0}, "highest_filled_and_lowest_empty_level_from_the_upper_vacuum_eV": {"r²SCAN+rVV10": [-3.39, -1.74], "HSE06+rVV10": [-3.52, -1.67]}}, "top_of_the_path": {"height_A": 0.02, "nearest_neighbours_A": {"H": [2.27, 2.4], "N": [2.56, 2.65, 2.67, 2.69], "B": [2.9]}, "guest_hirshfeld_moment_muB": 0.03, "guest_bader_charge_e": 0.67, "largest_move_of_a_sheet_atom_A": 0.85, "cell_moment_muB": {"r²SCAN+rVV10": 0.0, "HSE06+rVV10": 0.0, "rev-vdW-DF2": 0.0, "RPBE": 0.0}, "highest_filled_and_lowest_empty_level_from_the_upper_vacuum_eV": {"r²SCAN+rVV10": [-2.61, -1.33], "HSE06+rVV10": [-2.69, -1.33]}, "energy_of_bending_the_sheet_alone_eV": 1.6}, "path": {"about": "From above to below, in r²SCAN+rVV10. Energies count from the landing from above, and the images' include the smearing's entropy.", "steps": [{"minimum_eV": 0.0, "height_A": 3.07, "nearest_neighbours_A": {"N": [2.9]}}, {"hop": "climbed", "top_eV": 0.98, "images_height_A": [3.07, 3.01, 2.75, 2.57, 2.14, 1.3, 0.47], "images_eV": [0.0, 0.03, 0.14, 0.25, 0.54, 0.98, 0.86], "images_cell_moment_muB": [0.0, 0.0, 0.0, 0.0, 0.0, 0.0, 0.0]}, {"minimum_eV": 0.86, "height_A": 0.47, "nearest_neighbours_A": {"H": [2.53, 2.53, 2.55, 2.55], "N": [2.76, 2.76, 2.77, 2.77, 2.82, 2.82], "B": [3.06, 3.06]}}, {"hop": "climbed", "top_eV": 1.44, "images_height_A": [0.47, 0.02, -0.04, -0.57, -0.47], "images_eV": [0.86, 1.44, 1.44, 1.06, 0.86], "images_cell_moment_muB": [0.0, 0.0, 0.0, 0.0, 0.0]}, {"minimum_eV": 0.86, "height_A": -0.47, "nearest_neighbours_A": {"H": [2.53, 2.53, 2.55, 2.55], "N": [2.76, 2.76, 2.77, 2.77, 2.82, 2.82], "B": [3.06, 3.06]}}, {"hop": "a copy of another by symmetry", "top_eV": 0.98, "images_height_A": [-0.47, -1.3, -2.14, -2.57, -2.75, -3.01, -3.07], "images_eV": [0.86, 0.98, 0.54, 0.25, 0.14, 0.03, 0.0], "images_cell_moment_muB": [0.0, 0.0, 0.0, 0.0, 0.0, 0.0, 0.0]}, {"minimum_eV": 0.0, "height_A": -3.07, "nearest_neighbours_A": {"N": [2.9]}}], "crosses_this_far_from_the_axis_A": 0.3}, "structures": {"about": "Cartesian positions in Å, from r²SCAN+rVV10, of the guest and of 24 of the sheet's atoms about its way.", "cell": [[14.996, 0.0, 0.0], [-7.498, 12.987, 0.0], [0.0, 0.0, 14.0]], "empty": ["B -2.49 2.89 -0.25", "N -1.26 2.27 -0.64", "B 1.25 -3.62 0.19", "N 1.32 -2.20 0.01", "N 2.57 -0.04 -0.01", "B 0.00 2.96 -0.64", "N 1.26 2.33 -0.90", "B 2.54 -1.47 0.00", "B 3.76 0.72 -0.18", "B 2.51 2.92 -0.52", "N -3.78 -2.18 0.30", "B -3.75 0.71 0.24", "N -2.59 -0.04 0.63", "N -3.72 2.15 -0.01", "B -1.27 -3.64 0.52", "N 0.00 -4.33 0.35", "B -2.57 -1.48 0.64", "N -1.39 -2.25 0.89", "H -0.58 -1.79 1.28", "H -1.76 0.47 0.88", "H -1.28 1.29 -0.89", "H 1.27 1.40 -1.28", "H 1.71 0.46 0.17", "H 0.46 -1.71 -0.17"], "landing_from_above": ["Sr 2.50 0.15 2.98", "B -2.49 2.89 -0.23", "N -1.26 2.26 -0.62", "B 1.25 -3.62 0.18", "N 1.32 -2.20 0.00", "N 2.57 -0.03 0.08", "B -0.01 2.96 -0.64", "N 1.25 2.32 -0.91", "B 2.54 -1.47 0.00", "B 3.77 0.73 -0.18", "B 2.51 2.92 -0.53", "N -3.77 -2.18 0.30", "B -3.75 0.71 0.27", "N -2.60 -0.05 0.67", "N -3.72 2.15 0.03", "B -1.28 -3.64 0.52", "N 0.00 -4.32 0.35", "B -2.57 -1.48 0.65", "N -1.39 -2.25 0.91", "H -0.60 -1.80 1.35", "H -1.77 0.45 0.96", "H -1.28 1.28 -0.83", "H 1.25 1.41 -1.33", "H 1.69 0.47 0.10", "H 0.45 -1.70 -0.11"], "top_of_the_path": ["Sr -0.26 -0.03 0.08", "B -2.50 2.89 -0.15", "N -1.29 2.28 -0.70", "B 1.26 -3.61 0.19", "N 1.29 -2.19 -0.15", "N 2.60 -0.04 -0.24", "B -0.02 2.98 -0.68", "N 1.24 2.33 -0.95", "B 2.55 -1.47 -0.15", "B 3.81 0.72 -0.39", "B 2.52 2.92 -0.59", "N -3.79 -2.19 0.39", "B -3.77 0.71 0.37", "N -2.67 -0.05 0.95", "N -3.71 2.14 0.11", "B -1.28 -3.63 0.56", "N 0.00 -4.31 0.37", "B -2.63 -1.51 0.86", "N -1.41 -2.26 1.06", "H -0.69 -1.93 1.70", "H -2.09 0.43 1.67", "H -1.44 1.55 -1.42", "H 1.26 1.52 -1.57", "H 1.92 0.59 0.16", "H 0.65 -1.99 -0.95"]}, "run_times": ["relaxation with r²SCAN+rVV10 in our DFT code (2 atoms): 4 s on 8 vCPUs (AMD EPYC).", "starting structures, relaxed by the learned potential PET-MAD-S 1.6 (74 atoms): 88 s on 4 vCPUs (AMD EPYC).", "r²SCAN+rVV10 relaxations in our DFT code, with searches for lower electronic states, 18 runs (74 to 75 atoms): 35 to 453 s each on 16 vCPUs (AMD EPYC, Intel Xeon).", "a search for resting places and paths, by the learned potential PET-MAD-S 1.6 (75 atoms): 1,684 s on 8 vCPUs (AMD EPYC).", "r²SCAN+rVV10 climbing elastic band in our DFT code, with a search for lower electronic states at its top, 3 runs (75 atoms): 656 to 1,011 s each on 16 vCPUs (AMD EPYC, AMD EPYC 9755, Intel Xeon).", "single points in our DFT code, with searches for lower electronic states, by r²SCAN+rVV10, rev-vdW-DF2, RPBE, 4 runs (1 to 75 atoms): 43 to 747 s each on 16 vCPUs (AMD EPYC, Intel Xeon).", "HSE06+rVV10 single point in our DFT code, started from r²SCAN+rVV10's, with searches for lower electronic states, 2 runs (75 atoms): 21 to 33 s each on one H100.", "single points in our DFT code, with searches for lower electronic states, by r²SCAN+rVV10 (74 atoms): 99 s on 16 vCPUs (Intel Xeon).", "HSE06+rVV10 single point in our DFT code, started from r²SCAN+rVV10's, with searches for lower electronic states, 2 runs (1 to 74 atoms): 14 to 24 s each on one H200.", "r²SCAN+rVV10 relaxation of the solid metal in our DFT code (1 atoms): 63 s on 8 vCPUs (AMD EPYC)."]}